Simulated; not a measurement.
{"formula": "PrCrTeO6", "space_group": "P-31c", "property": "lattice thermal conductivity", "of": {"temperature_K": 300}, "method": {"name": "the phonons' Boltzmann equation with three-phonon, four-phonon and isotope scattering but none by spins, and wave-like tunnelling between branches, on forces from r²SCAN+U", "program": "Our DFT code, phono3py 4.13 and FourPhonon 1.3, with our own scripts for the force constants", "known_error": "In our test of r²SCAN near 300 K on 44 crystals that are bonded in three dimensions, it lay typically 13% above single crystals' measured values and 50% above polycrystals', and one in ten was off by a factor of 2. None of those was a metal or a magnet, or held hydrogen."}, "notes": ["The crystal is taken as perfectly ordered, and any mixing of its elements on one kind of site, as in a solid solution, would usually lower the conductivity, and greatly if their masses differ widely.", "The conductivity is a mean over directions, for the perfect lattice as it is at 0 K, whether or not that survives to this temperature.", "The force constants were fitted to the forces in 40 randomly displaced supercells, with Born charges found by perturbation theory in our DFT code with PBEsol+U, on the crystal as relaxed in that, with a U of 2.8 eV on Cr.", "The strongest bonds set the cubic forces' share, which says little of a loosely held atom.", "The carriers' medians are weighted by the heat that each mode carries, and that of the free path needn't be the product of the other two. These medians follow whichever modes still carry the heat, so more scattering can raise them.", "Branches are counted from the lowest at each wavevector.", "The phonons' mesh has 405 wavevectors, and a listed mode's share of the heat is that of all its equivalent wavevectors together. The modes nearest Γ also stand for the longer waves that the mesh misses, so their shares, and those of the lowest frequencies, depend on the mesh.", "Tunnelling between branches is in the conductivity, and is left out of the shares of the heat and of the medians.", "The 4f levels of Pr, which scatter phonons and hold heat in a real crystal, are left out.", "The heat capacity and the diffusivity too are the vibrations' alone.", "Wavevectors q are in the reciprocal axes of the conventional cell.", "Our tests of these vibrations against measurement had no crystal with a partly filled 4f shell in the core.", "The values leave out spin–orbit coupling.", "The remaining notes are on the crystal's structure and ground state.", "Pr is calculated as trivalent, with its 4f electrons held in the core, so their moment and levels are left out. Its PAW file is pslibrary's, regenerated with an added f projector that was set by agreement with VASP.", "Pr's filled 4f level can really lie above the anions' bands, and narrow the gap greatly.", "In our tests on oxides, the gap in r²SCAN with a U missed measured ones by 0.5 eV on average, and was about as often too wide as too narrow.", "The ground state's values with spin–orbit coupling are our DFT code's without it, plus the changes that VASP finds in r²SCAN+U, since our DFT code can't add it with our PAW files that hold 4f electrons in the core.", "r²SCAN+U can choose the wrong magnetic order, or give one to a crystal that really has none."], "caution": "Some of these results are doubtful; see the notes after them.", "values": {"conductivity_W_per_m_K": 7.7, "conductivity_by_axis_W_per_m_K": {"a": 8.2, "b": 8.2, "c": 6.7}, "isotopically_pure_conductivity_W_per_m_K": 7.8, "conductivity_in_100_nm_grains_W_per_m_K": 5.6, "conductivity_by_axis_within_one_100_nm_grain_W_per_m_K": {"a": 6.0, "b": 6.0, "c": 4.7}, "frequency_below_which_heat_is_carried_in_100_nm_grains_cm-1": {"50%": 87, "90%": 323}, "percent_of_heat_by_the_lowest_three_branches_in_100_nm_grains": 48, "lattice_thermal_diffusivity_mm2_per_s": 3.3, "isochoric_heat_capacity_MJ_per_m3_K": 2.31, "heat_carriers": {"median_free_path_nm": 23, "median_speed_km_per_s": 2.8, "median_lifetime_ps": 8.9, "percent_of_heat_capacity_that_carries_half_the_heat": 2.1}, "frequency_below_which_heat_is_carried_cm-1": {"50%": 73, "90%": 293}, "percent_of_heat_by_frequency_cm-1": {"0 to 50": 21, "50 to 100": 49, "100 to 150": 10, "150 to 200": 6, "200 to 250": 3, "250 to 300": 2, "300 to 350": 6, "over 350": 4}, "percent_of_heat_by_branch": {"1": 16, "2": 17, "3": 25, "4": 7, "5": 8, "6": 3, "7 to 54": 24}, "modes_that_carry_the_most_heat": [{"branch": 3, "at": "q = (1/9, 0, 0)", "equivalent_wavevectors": 6, "frequency_cm-1": 56, "speed_km_per_s": 6.4, "lifetime_ps": 32, "percent_of_heat": 8.7}, {"branch": 3, "at": "q = (1/9, 0, 1/5)", "equivalent_wavevectors": 12, "frequency_cm-1": 67, "speed_km_per_s": 6.1, "lifetime_ps": 12, "percent_of_heat": 4.9}, {"branch": 1, "at": "q = (1/9, 0, 1/5)", "equivalent_wavevectors": 12, "frequency_cm-1": 34, "speed_km_per_s": 3.2, "lifetime_ps": 42, "percent_of_heat": 4.6}, {"branch": 3, "at": "q = (0, 0, 1/5)", "equivalent_wavevectors": 2, "frequency_cm-1": 37, "speed_km_per_s": 5.6, "lifetime_ps": 58, "percent_of_heat": 3.3}, {"branch": 2, "at": "q = (1/9, 0, 1/5)", "equivalent_wavevectors": 12, "frequency_cm-1": 35, "speed_km_per_s": 3.8, "lifetime_ps": 20, "percent_of_heat": 3.1}, {"branch": 5, "at": "q = (1/9, 0, 2/5)", "equivalent_wavevectors": 12, "frequency_cm-1": 88, "speed_km_per_s": 4.9, "lifetime_ps": 9.6, "percent_of_heat": 2.0}, {"branch": 2, "at": "q = (1/9, 0, 0)", "equivalent_wavevectors": 6, "frequency_cm-1": 34, "speed_km_per_s": 4.0, "lifetime_ps": 17, "percent_of_heat": 1.8}, {"branch": 2, "at": "q = (1/9, 0, 2/5)", "equivalent_wavevectors": 12, "frequency_cm-1": 55, "speed_km_per_s": 3.8, "lifetime_ps": 13, "percent_of_heat": 1.5}], "heat_capacity_weighted_anharmonic_linewidth_percent_of_frequency": 0.98, "cubic_forces_at_classical_thermal_displacements_percent_of_harmonic": 13, "four_phonon_percent_of_heat_carrying_phonons_scattering": 4, "tunnelling_percent_of_conductivity": 4}, "structure": {"cell": {"a": 5.167, "c": 10.298}, "sites": [["Pr", "2b", 0, 0, 0], ["Cr", "2c", "1/3", "2/3", 0.25], ["Te", "2d", "2/3", "1/3", 0.25], ["O", "12i", 0.0089, 0.3747, 0.6452]], "relaxed_in": "r²SCAN+U (U = 1 eV on Cr)", "starting_structure": "a calculated one from the Materials Project"}, "ground_state": {"method": "r²SCAN+U", "program": "our DFT code", "energy_above_hull_meV_per_atom": 0, "magnetic_order_without_4f_moments": "antiferromagnetic"}, "notes_on_the_results": {"notes": ["The forces are those of the antiferromagnetic state that was calculated, at 0 K. Its spins then have less symmetry than the crystal, so the fit averages the force constants over their domains, and misses the harmonic forces by 0.9%. Heat that the spins carry is left out, and so is their scattering of phonons. That scattering would lower the lattice's part, above all where the spins are disordered. In our test at 300 K, MnF₂, MnO and MnTe, and NiO and Fe₂O₃ with a U, came out at 0.7 to 1.4 times their measured conductivities, but Cr₂O₃ at 3.4 times.", "The conductivity would be 4% higher without four-phonon scattering, and 1% higher in the relaxation-time approximation.", "Our own correction for the longest sound waves, which phono3py's mesh samples poorly, gives 11% of the conductivity.", "The grains' walls are taken to scatter every phonon. The conductivity in grains includes 0.33 W/(m K) of tunnelling, which was calculated again with the walls' scattering added to the modes' widths. The values by axis within one grain include tunnelling.", "Tunnelling isn't calculated again for the mean values without four-phonon scattering and with one isotope of each element, but is held at 0.33 W/(m K).", "By the fitted force constants, the lowest optical mode at Γ is 96 cm⁻¹, moving the atoms mostly perpendicular to c, with 47% of its kinetic energy on Te, 34% on O and 19% on Cr; and the lowest mode of the waves that double the cell, at M, is 34 cm⁻¹, moving the atoms mostly perpendicular to c, with 57% of its kinetic energy on Pr, 20% on Te and 17% on O. Under 40 cm⁻¹ the fit can be off by tens of cm⁻¹, and can hide a weak instability. A mode can be low because its atoms are heavy, so these shares needn't show which atom is held most loosely.", "A separate calculation of its harmonic spectrum, by frozen waves, found no imaginary mode at its own wavevectors."]}, "run_times": {"this_property": ["Drawing of randomly displaced supercells: 3 s on 4 vCPUs (AMD EPYC).", "Our DFT code, r²SCAN+U single point, 44 runs (spin-polarised): from 28 s (108 atoms, 3 k-points) to 2.7 min (180 atoms, 2 k-points) on 16 vCPUs (AMD EPYC), summing to 47 min.", "Our DFT code, PBEsol+U single point (36 atoms, 24 k-points, spin-polarised): 43 s on 4 vCPUs (AMD EPYC).", "Our DFT code, PBEsol+U single point (36 atoms, 90 k-points, spin-polarised): 45 s on 16 vCPUs (AMD EPYC).", "Our DFT code, PBEsol+U relaxation (36 atoms, 24 k-points, spin-polarised, 6 steps): 88 s on 16 vCPUs (AMD EPYC).", "Our DFT code, PBEsol+U single point with band energies, 3 runs (36 atoms, 90 k-points, spin-polarised): from 49 s (bands at 10 k-points) to 77 s (bands at 75 k-points) on 16 vCPUs (AMD EPYC), summing to 3.3 min.", "Our DFT code, PBEsol+U DFPT permittivity and Born charges with their ground state (36 atoms, 45 k-points, 96-point k-mesh for the field's response in a reduced basis, spin-polarised): 7.9 min on 32 vCPUs (AMD EPYC).", "phono3py and FourPhonon, phonon Boltzmann transport with three-phonon scattering and randomly sampled four-phonon processes, after a fit of force constants to given forces (18 atoms, 405 three-phonon q-points): 3.5 min on 16 vCPUs (AMD EPYC).", "Together these used 19 vCPU-hours."]}}